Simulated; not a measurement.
{"formula": "RbCuSbCl5", "space_group": "C2/c", "property": "Bader charges", "method": {"name": "r²SCAN+rVV10, with Bader's analysis of the density", "program": "our DFT code", "known_error": "In our tests on over 100 crystals, our DFT code's and VASP's mean charges of an element differed by 0.01 e in the median, and by about 0.3 e at most, in perchlorates, where our DFT code's match a calculation with all the electrons."}, "notes": ["A Bader charge is not an oxidation state: in a salt it's usually smaller, and in an alloy it also counts how the atoms share the space.", "Our own script averages the atoms' charges, and gives any maximum of the density on a bond between two like atoms of a non-metal or metalloid to those atoms.", "The values leave out spin–orbit coupling.", "The remaining notes are on the crystal's structure and ground state.", "r²SCAN binds monovalent Cu in halides too weakly against divalent Cu and the metal, by 0.3 to 0.5 eV for each Cu atom in our tests against measurement. So it makes the real CuCl, CuBr and CuI unstable, and halides with less Cu too stable.", "r²SCAN+rVV10 puts Cu's and Ag's filled d levels too high, so such a compound's gap is typically 1 to 2 eV too narrow, and can close.", "With spin–orbit coupling a gap in r²SCAN+rVV10 is usually too narrow, so it needn't be nearer the real one than the gap without."], "values": {"mean_charges_e": {"Rb": 0.88, "Cu": 0.7, "Sb": 1.66, "Cl": -0.65}, "mean_basin_volumes_Å3": {"Rb": 28.6, "Cu": 15.1, "Sb": 19.0, "Cl": 32.6}}, "structure": {"cell": {"a": 8.622, "b": 11.656, "c": 9.786, "beta": 111.67}, "sites": [["Rb", "4e", 0, 0.358, 0.25], ["Cu", "4e", 0, 0.6925, 0.25], ["Sb", "4a", 0, 0, 0], ["Cl", "4e", 0, 0.0828, 0.25], ["Cl", "8f", 0.1118, 0.208, 0.608], ["Cl", "8f", 0.1889, 0.4206, 0.9345]], "relaxed_in": "r²SCAN+rVV10", "starting_structure": "a calculated one from the Alexandria database"}, "ground_state": {"method": "r²SCAN+rVV10", "program": "our DFT code", "energy_above_hull_meV_per_atom": 56, "magnetic_order": "none"}, "run_times": {"this_property": ["Our DFT code, r²SCAN+rVV10 single point with Bader charges (16 atoms, 100 k-points): 18 s on 16 vCPUs (Intel Xeon)."]}}